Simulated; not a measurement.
{"film": "amorphous In–Ga–Zn oxide (In:Ga:Zn = 3:1:1)", "defect": "an oxygen vacancy", "method": "Plane-wave PAW DFT in VASP 6.6.1, with the potentials In_d, Ga_d_GW, Zn, O and H, at 450 eV, in a periodic amorphous cell of about 72 metal atoms, made self-consistent at the one k-point (¼, ¼, ¼). Each run begins with a rough one in PBEsol, which in a charged cell gives a BRMIX warning, as it starts from neutral atoms. Every run is a single point at a structure that r²SCAN relaxed in our DFT code, in a cell that a learned potential had quenched. A defect's structure is a minimum from a search about one site. It needn't be the lowest there, nor its charge the stable one. The cell has one defect for about 100 O, and a uniform background cancels any charge. Its O are matched to the perfect film's by the least movement, which also names any vacant site, and a distance from the defect is from the nearest of that site and its H. r²SCAN and LAK are meta-GGAs, and HSE06 is a screened hybrid. A shift is a core electron's binding energy, as XPS sees it, less its element's mean in the perfect cell. An initial-state shift has no hole, and is that of the depth of r²SCAN's 1s level, for the metals too. A shift with the hole comes from the cost in total energy of taking an electron from one atom's O 1s, In 3d, Ga 2p or Zn 2p shell and out of the cell, while the valence electrons relax, without spin, and the atoms and the other core electrons are held. That cost less the 1s level's depth is set against its mean over eight O, or two atoms of that metal, drawn at random from the perfect cell, and the difference is added to the initial-state shift. A defect's cell is aligned with the perfect one on the levels of the half of the atoms that lie furthest from the defect. The atoms described are any hydroxyl's O, the nearest metal to any H on metal and, where electrons are trapped, the nearby metal or pair of metals whose spheres gain most s electrons in r²SCAN. Beside an H, those must also match the metals that hold the electrons in our DFT code. If that leaves no O or no metal, the most changed one is added, which is that within 4 Å whose 1s level the defect moves most, up or down. In, Ga and Zn count as bonded to O within 2.65, 2.35 and 2.5 Å, and to H within 2.45, 2.2 and 2.25, and H to O within 1.3.", "film's_making": "The film is modelled by 8 cubic, periodic and stoichiometric cells of 168 atoms, with no surface and no hydrogen of their own. A learned potential cooled each from a melt, at 10 K/ps from 1,900 to 700 K, at no pressure. r²SCAN relaxed the cells to zero pressure, though a cube keeps a shear stress of about 1 GPa, and aged them: it put a vacancy (neutral, and +2) or a proton at each O, or a hydride beside each metal atom, relaxed, undid that and relaxed again, and kept any form that was over 0.04 eV lower with no O–O or metal–metal bond. A wider search can still find lower ones. A sputtered or ALD film isn't made so, and its structure may differ.", "known_errors": "An initial-state shift can have the wrong sign beside a defect: in our first 450 or so defects, r²SCAN's hole added 0.4 to 1.0 eV at a hydroxyl, and took 0.3 to 1.0 eV from a metal with trapped electrons, 0.2 ± 0.1 from a hydride's metal and 0.1 ± 0.2 from an O beside a vacancy. Beside a charged defect that was alone, with no free carriers, the shifts would be roughly 0.2 eV higher for each positive charge and lower for each negative one, which can be 100% of them, and that isn't added. The few drawn atoms leave the zero of the shifts with a hole unsure by about 0.04 eV, or 8% of a shift of 0.5 eV. In five defects' cells, a cutoff of 600 eV or four k-points moved r²SCAN's shifts by at most 0.01 eV, or 2% of their mean size. Between gases, such shifts were within about 5% of those of PySCF with all electrons, though each metal had only two or three gases. No larger cell was tried, and no second code has repeated a film.", "lab_check": "Against hydroxyls' measured O 1s shifts in eight crystalline hydroxides and oxyhydroxides, r²SCAN's were 14% (0.16 eV) off on average, mostly too small, which passes our bar of 25%. LAK's and HSE06's were 12% off. In amorphous InGaZnO₄, ZnGa₂O₄ and ZnAl₂O₄, seven separations of O 1s from a metal's line, less the same in that metal's own oxide, were 92% (0.23 eV) off in r²SCAN, which misses that bar, though the sources themselves scatter by 0.1 to 0.3 eV. The shifts of metal–metal bonds in GaSe and InSe had the right sign and were 33% too small, but are too few for a test. No shift at a vacancy or a hydride was checked.", "series": "XPS shifts: oxygen vacancies in amorphous In–Ga–Zn oxide (In:Ga:Zn = 3:1:1)", "cell": {"name": "cell 6, site 84", "atoms_with_no_defect": "In42 Ga14 Zn14 O98", "side_Å": 13.04, "film's_density_g/cm³": 6.27}, "charge": "+2", "metals_about_the_vacant_site_in_the_perfect_film": "In4", "atoms_within_4_Å_of_the_defect_or_described_below,_by_their_numbers_in_this_cell,_xyz_in_Å": "the vacant site: 0.00 0.00 0.00; In 22: -1.77 1.32 -0.31; O 84: -1.26 0.07 -2.04; O 134: -1.79 0.64 1.73; In 16: 1.81 1.54 -1.00; In 15: -0.15 -1.78 -1.97; O 131: 2.17 1.26 0.92; O 165: 1.45 -0.10 -2.31; O 97: -0.04 2.38 -1.33; O 115: 1.24 -2.63 -0.58; In 36: 0.33 -2.73 1.51; O 101: -1.71 -2.28 1.41; O 105: 1.77 -1.58 2.46; In 29: 0.02 1.25 -3.39; O 86: -2.10 -2.62 -1.46; O 98: -1.54 3.21 0.86; O 136: -3.67 0.33 -0.23; In 18: -3.40 -0.74 1.71; Ga 43: -0.21 3.96 -0.27", "atoms": [{"line": "O 1s of atom 115", "is": "the most changed O within 4 Å", "neighbours_(and_how_many_O_each_metal_has)": "Ga at 2.04 Å (5 O), In at 2.14 Å (5 O), Zn at 2.18 Å (4 O), In at 2.29 Å (6 O)", "from_the_defect_Å": 2.96, "in_the_perfect_film": "Ga at 1.89 Å (5 O), Zn at 2.00 Å (4 O), In at 2.09 Å (6 O)", "moved_from_there_Å": 0.21, "initial-state_shift_in_r²SCAN_eV": 0.66, "of_which_the_change_from_the_perfect_film_eV": 0.92, "shift_with_the_hole_eV": {"r²SCAN": 0.43, "LAK": 0.47, "HSE06": 0.44}}, {"line": "In 3d of atom 15", "is": "the most changed metal within 4 Å", "neighbours": "O at 2.07, 2.14, 2.15, 2.19 and 2.34 Å; nearest metal In at 3.29 Å", "from_the_defect_Å": 2.66, "in_the_perfect_film": "O at 2.09, 2.14, 2.18, 2.19, 2.29 and 2.40 Å; nearest metal In at 3.38 Å", "moved_from_there_Å": 0.24, "initial-state_shift_in_r²SCAN_eV": 0.51, "of_which_the_change_from_the_perfect_film_eV": 0.57, "shift_with_the_hole_eV": {"r²SCAN": 0.42, "LAK": 0.44, "HSE06": 0.46}}], "other_atoms_within_4_Å": {"columns": "the atom (and its neighbours), its distance from the defect in Å, its initial-state shift in r²SCAN, and the change in that from the perfect film, in eV", "rows": ["In 22 (6 O) 2.23 0.23 0.19", "O 84 (In3Zn) 2.40 0.33 0.40", "O 134 (In3, was In3Ga) 2.58 -0.56 -0.62", "In 16 (4 O, was 5 O) 2.58 0.53 0.20", "O 131 (In3, was In3Ga) 2.68 0.19 0.04", "O 165 (In3Ga) 2.73 0.88 0.24", "O 97 (In3Ga) 2.73 0.74 0.30", "In 36 (6 O, was 5 O) 3.14 0.30 -0.15", "O 101 (In2Ga) 3.18 -0.14 -0.17", "O 105 (In3, was In4) 3.42 -0.52 -0.40", "In 29 (6 O) 3.61 0.23 0.18", "O 86 (In3Ga) 3.66 0.14 -0.11", "O 98 (In3Ga) 3.66 0.26 -0.29", "O 136 (In4) 3.69 -0.02 -0.44", "In 18 (6 O) 3.88 -0.01 -0.16", "Ga 43 (4 O) 3.98 0.41 0.05"]}, "initial-state_shifts_in_r²SCAN_of_the_cell's_97_O": {"mean_change_from_the_perfect_film_of_the_11_within_4_Å_eV": -0.01, "greatest_eV": {"here": 0.88, "at_the_same_sites_in_the_perfect_film": 0.77}, "number_over_+0.8_eV": {"here": 2, "at_the_same_sites_in_the_perfect_film": 0}}, "rough_addition_to_the_shifts_beside_the_defect_if_it_were_alone,_with_no_background_or_free_carriers,_as_a_point_charge_in_the_film's_calculated_static_permittivity_eV": 0.37, "mean_seconds_for_one_hole_on_16_vCPUs,_with_the_last_two_starting_from_r²SCAN's_orbitals": {"the start in PBEsol": 290, "r²SCAN": 429, "LAK": 583, "HSE06": 3145}, "run_times": ["r²SCAN ground state, with core levels and field gradients, in VASP, 2 runs (167 to 168 atoms): 889 to 1,100 s each on 16 vCPUs (AMD EPYC, Intel Xeon).", "single points with a core hole in r²SCAN, then LAK, then HSE06, in VASP, 2 runs (167 atoms): 4,035 to 4,863 s each on 16 vCPUs (AMD EPYC).", "LAK ground state, with core levels and field gradients, in VASP (167 atoms): 765 s on 16 vCPUs (Intel Xeon).", "HSE06 ground state, with core levels and field gradients, in VASP (167 atoms): 4,193 s on 16 vCPUs (AMD EPYC)."]}